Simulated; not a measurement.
{"formula": "Rb2TiAt6", "space_group": "Fm-3m", "property": "relaxed structure and formation energy", "method": {"name": "r²SCAN+rVV10", "program": "our DFT code", "known_error": "On compounds with a large volume per atom in our tests, it missed measured formation enthalpies by 0.06 eV per atom and volumes by 1.7% on average."}, "notes": ["A learned potential took the relaxation's first steps, and DFT finished it. No distortion of lower symmetry was looked for, except any that an order of spins or orbitals brings, so the crystal may be unstable against one.", "The values with spin–orbit coupling rest on a further run, with no atom moved. All the others leave it out. In our tests on six compounds, our DFT code and VASP differed by 0.01 eV per atom on average in the coupling's effect on the formation energy.", "The hull is built from a list of measured and predicted phases of these elements, in the same method. Most of those were relaxed by a learned potential and then loosely by DFT, which in a few left the potential's cell as it was.", "Our list of phases has no other structure of this formula, so none was compared.", "Nearly all the compounds of At from which the hull is built are copies of like elements' compounds, so a missing competing phase is likelier than usual.", "Spin–orbit coupling, left out unless a result names it, is strong in At. In our r²SCAN tests it raised four astatides' formation energies by 0.2 eV per At atom, lowered KAtF₄'s by as much, and narrowed the astatides' gaps by up to 0.9 eV.", "Astatine has no stable isotope, so this crystal is radioactive.", "Its two gaps alone don't show whether spin–orbit coupling has inverted the bands.", "With spin–orbit coupling a gap in r²SCAN+rVV10 is usually too narrow, unless the bands are inverted, so it needn't be nearer the real one than the gap without."], "caution": "Some of these results are doubtful; see the notes after them.", "values": {"formation_energy_eV_per_atom": -1.017, "energy_above_hull_meV_per_atom": 0, "band_gap_eV": 0.69, "gap_is_direct": false, "least_direct_gap_eV": 0.72, "density_g_per_cm3": 6.32, "volume_Å3_per_atom": 43.17, "magnetic_order": "none", "formation_energy_with_spin_orbit_eV_per_atom": -0.921, "band_gap_with_spin_orbit_eV": 0.39, "least_direct_gap_with_spin_orbit_eV": 0.45, "dimensions_of_bonding": 3, "is_polar": false, "nearest_neighbours_Å": {"Ti–At": 2.85, "Rb–At": 4.1}, "neighbours": {"Rb": "12 At at 4.10 Å [RbAt₁₂ cuboctahedron]", "Ti": "6 At at 2.85 Å [TiAt₆ octahedron]", "At": "1 Ti at 2.85 Å and 4 Rb at 4.10 Å"}, "lowest_mixture_of_other_formulas": [{"formula": "TiAt4", "space_group": "C2/c", "share_of_atoms": 0.556, "formation_energy_eV_per_atom": -0.591, "structure_is_by_analogy": true}, {"formula": "RbAt", "space_group": "Pm-3m", "share_of_atoms": 0.444, "formation_energy_eV_per_atom": -1.516, "structure_is_by_analogy": true}], "energy_above_that_mixture_meV_per_atom": -15}, "structure": {"cell": {"a": 11.584}, "sites": [["Rb", "8c", 0.25, 0.25, 0.25], ["Ti", "4a", 0, 0, 0], ["At", "24e", 0.2464, 0, 0]], "relaxed_in": "r²SCAN+rVV10", "before_relaxation": {"source": "a guess, made by putting other elements into another crystal's structure, with its cell estimated from like compounds, by learned potentials and a fit to DFT's volumes", "space_group": "Fm-3m", "cell": {"a": 11.538}, "sites": [["Rb", "8c", 0.25, 0.25, 0.25], ["Ti", "4a", 0, 0, 0], ["At", "24e", 0.2479, 0, 0]]}}, "notes_on_the_results": {"notes": ["With a gap as narrow as this crystal's, r²SCAN+rVV10 can put the wrong valley lowest, as it does in Ge.", "The formation energy is relative to bcc Rb, ω-Ti (lower in r²SCAN+rVV10 than its usual form) and solid At₂ (a calculated form, as the solid has never been made).", "The relaxed crystal is itself among the listed phases, one built by analogy with a form of Cs₂TiI₆.", "No moments survive from a start with parallel spins.", "The band gap is indirect, from Γ to X. The least direct gap lies at Γ.", "At its size, the gap in r²SCAN+rVV10 is typically 20 to 40% too narrow, by our tests, and can be under half the real one."]}, "run_times": {"relaxation_and_ground_state": ["The learned potential PET-MAD, first guess at the structure, which DFT may not use (9 atoms): 10 s on 4 vCPUs (AMD EPYC).", "Our DFT code, r²SCAN+rVV10 single point, 3 runs (9 atoms): from 21 s (3×3×3 k-mesh) to 72 s (3×3×3 k-mesh, spin-polarised) on 4 vCPUs (Intel Xeon), summing to 2.1 min.", "Our DFT code, r²SCAN+rVV10 relaxation (9 atoms, 4×4×4 k-mesh, 13 steps): 6.5 min on 4 vCPUs (Intel Xeon).", "Our DFT code, r²SCAN+rVV10 relaxation (9 atoms, 5×5×5 k-mesh, 2 steps): 21 s on 16 vCPUs (Intel Xeon).", "Our DFT code, r²SCAN+rVV10 single point with band energies, 2 runs (9 atoms, 4×4×4 k-mesh): 33 s (bands at 11 k-points) and 49 s (bands at 33 k-points) on 4 vCPUs (Intel Xeon).", "Our DFT code, r²SCAN+rVV10+SOC single point with band energies, 2 runs (9 atoms, 3×3×3 k-mesh): 82 s (bands at 8 k-points) and 3.0 min (with a search for the band edges over many further k-points) on 16 vCPUs (Intel Xeon).", "Together these used 1.9 vCPU-hours."]}}